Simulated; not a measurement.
{"formula": "Cu2NiInS4", "space_group": "I-42m", "property": "magnetocrystalline anisotropy and orbital moments", "method": {"name": "r²SCAN with spin–orbit coupling, in the projected form, by second variation, summed by tetrahedra", "program": "dft", "known_error": "On 20 ferromagnetic metals in our tests, given their measured structures and orders, it had the measured easy direction for 16 and the anisotropy constant within a factor of two for 10, but another order can reverse its sign. r²SCAN has no unique form for spins that can tilt. On 60 random magnets with small cells, in the DFT code but with smearing, older PAW data and coarser k-meshes, the spin–orbit part in its multicollinear form, which we trust less, differed from the projected form's by a median of 21%, and had the other sign for 6. In the projected form, second variation came within 10% of self-consistent runs for 56 of the 58 of those that had both."}, "notes": ["The anisotropy is for 0 K, and includes the dipolar energy. We haven't tested the orbital moments against measurements.", "The remaining notes are on the crystal's structure and ground state.", "Without a U, r²SCAN can turn an insulating sulfide or selenide with moments into a metal, as r²SCAN did GaV₄S₈ in our tests, though most such metals had no gap in HSE06 either.", "r²SCAN can give a metal moments that are too large, or that the real one lacks, and can choose the wrong order."], "caution": "The crystal's structure or ground state is in some doubt; see the notes after the results.", "structure": {"cell": {"a": 5.369, "c": 10.554}, "sites": [["Cu", "4d", 0, 0.5, 0.25], ["Ni", "2a", 0, 0, 0], ["In", "2b", 0, 0, 0.5], ["S", "8i", 0.2281, 0.2281, 0.1321]], "relaxed_in": "r²SCAN", "starting_structure": "a calculated one from the Alexandria database"}, "values": {"anisotropy_constant_MJ_per_m3": -0.037, "anisotropy_energy_meV_per_magnetic_atom": -0.035, "easy_plane_at_right_angles_to": "c", "direction_is_clear_of_the_k_point_error": true, "orbital_moments_μB": {"spins along c": {"Ni": 0.098}, "spins along a": {"Ni": 0.093}}}, "ground_state": {"method": "r²SCAN", "program": "dft", "energy_above_hull_meV_per_atom": 23, "magnetic_order": "antiferromagnetic"}, "notes_on_the_results": {"notes": ["In the calculated order, spins are parallel out to 5.37 Å, and opposed in all of the Ni–Ni pairs at 6.50 Å and in none at 7.59 Å. The real crystal's pattern can be another.", "Spin–orbit coupling is added to the collinear state by second variation. In r²SCAN the spin moments within atomic spheres are Ni ±1.27, S ±0.08 μB.", "The spins lie in the plane at right angles to c. Along c they cost 0.0350 meV per magnetic atom more, so K = −0.0368 MJ/m³, to within about 0.0084 from the k-points and how they are summed.", "In meV per magnetic atom, the energy along a less that along c is made of −0.0354 from spin–orbit coupling in second variation with smearing, +0.0074 from removing the smearing and −0.0070 from the dipolar fields between the atoms (without a sample's shape). Half the change in each element's spin–orbit energy is Cu −0.0787, Ni +0.0459, In −0.0125, S −0.0110. That splits what two elements cause together equally between them, and would add up to the first part if second order were exact. Here the shares add up to −0.0563, which is far from it, so they are at best a rough guide to which element causes the anisotropy.", "Orbital moments are means over a site's atoms, projected on orthogonalised (Löwdin) atomic orbitals, in second variation, and positive where parallel to the atom's spin.", "The dipolar part is summed over the spin density of the run without spin–orbit coupling. It leaves out each atom's field on itself, taking an atom to be all the points that lie nearest to it.", "In its projected form, r²SCAN sees the spin density only along the direction that is being tested, so a tilt of the spins away from that direction has no exchange field.", "By the DFT code's own check, second variation's spin–orbit part may be off even in sign, through terms of higher order in the coupling or too coarse a k-mesh.", "The finest k-mesh has 1,024 points. The directions' energies are summed on it by tetrahedra, which have no smearing but converge more slowly with the k-mesh. The density, the spin and orbital moments and the elements' shares have a Gaussian smearing of 0.1 eV. The PAW data and the cutoff, of 528 eV, are the defaults of the DFT code.", "The remaining notes are on the crystal's structure and ground state.", "The Ni ions lie on a symmetry axis and, by a rough count from the net moment, may have their d level partly filled. Uniform strains that split it led to no clearly lower state, but no run started from a Jahn–Teller distortion that alternates from ion to ion. So r²SCAN could have missed a gap that needs such a distortion, or an order of the orbitals or charges."]}, "run_times": {"this_property": ["r²SCAN single point (16 atoms, 128 k-points, spin-polarised): 17 s on 8 vCPUs (Intel Xeon).", "NumPy and SciPy, dipolar sum over the spin density: 5 s on 8 vCPUs (Intel Xeon).", "r²SCAN single point with force-theorem magnetic anisotropy, continued from the converged state, 2 runs (16 atoms, 128 k-points, spin-polarised): 49 s and 2.3 min (1,024-point k-mesh for the non-self-consistent bands) on 8 vCPUs (Intel Xeon).", "Together these used 28 vCPU-minutes."]}}